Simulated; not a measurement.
{"formula": "Li3Sc2TiS6", "space_group": "C2/m", "property": "a calculation that gave no result", "of": {"calculation": "magnetocrystalline anisotropy", "settings": {"functional": "r2SCAN", "self-consistent": false}}, "method": {"name": "magnetocrystalline anisotropy, for the crystal as relaxed in r²SCAN", "program": "dft"}, "notes": ["The remaining notes are on the crystal's structure and ground state.", "r²SCAN can choose the wrong magnetic order, or give one to a crystal that really has none."], "caution": "The crystal's structure or ground state is in some doubt; see the notes after the results.", "structure": {"cell": {"a": 6.322, "b": 10.936, "c": 6.413, "beta": 108.78}, "sites": [["Li", "2a", 0, 0, 0], ["Li", "4g", 0, 0.3342, 0], ["Sc", "4h", 0, 0.1698, 0.5], ["Ti", "2d", 0, 0.5, 0.5], ["S", "4i", 0.2544, 0, 0.7339], ["S", "8j", 0.2447, 0.3367, 0.7402]], "relaxed_in": "r²SCAN", "starting_structure": "a calculated one from the Alexandria database"}, "ground_state": {"method": "r²SCAN", "program": "dft", "energy_above_hull_meV_per_atom": 18, "magnetic_order": "antiferromagnetic"}, "notes_on_the_results": {"notes": ["The anisotropy is not settled, since second variation couldn't be solved, and self-consistent runs alone aren't made for an order of so low a symmetry. The finest k-mesh has 45 points, with a smearing of 0.05 eV.", "The remaining notes are on the crystal's structure and ground state.", "Calculated moments can open a gap as narrow as this crystal's in one that is really a metal, as r²SCAN's do in TaSe₂, though a real gap may also be wider."]}, "run_times": {"this_calculation": ["r²SCAN single point with force-theorem magnetic anisotropy, stopped by an error (24 atoms, 45 k-points, spin-polarised): 80 s on 16 vCPUs (Intel Xeon).", "r²SCAN single point (24 atoms, 45 k-points, spin-polarised): 23 s on 16 vCPUs (AMD EPYC).", "pymatgen, Ewald sums of magnetic dipoles: 1 s on 4 vCPUs (AMD EPYC).", "Together these used 28 vCPU-minutes."]}}